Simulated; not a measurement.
{"conductor": "Cu (fcc)", "boundary": "Σ19 (331)[1-10] symmetric tilt boundary", "disorientation_deg": 26.5, "guest": "W", "series": ["The resistance that guests add to the Σ19 (331)[1-10] symmetric tilt boundary of Cu (fcc)", "The resistance that W adds to conductors' grain boundaries"], "method": "Landauer transmission at zero bias between two semi-infinite perfect crystals, from plane-wave PAW DFT in our DFT code, in r²SCAN, PBEsol and LAK (the meta-GGA of Lebeda, Aschebrock and Kümmel), all on one structure. The junction's potential comes from a slab of 130 atoms, with about 15 Å or more of each crystal, k-points that span 38 Å or more, a Gaussian smearing of 0.1 eV and no search for lower electronic states. Each crystal's potential comes from a bulk run of its own. The plane waves fade out smoothly around 450 eV in r²SCAN, 360 eV in PBEsol and 570 eV in LAK. The conductance per area, G, is averaged over the electrons' energies at 300 K, with the atoms at rest, and is summed over 632 inequivalent k-points in r²SCAN, which the program refined. With G₁ and G₂ the perfect crystals' ballistic conductances, the specific resistance is 1/G − (1/G₁ + 1/G₂)/2, a formula that takes the arriving electrons' directions to be randomised. 1 fΩ m² is 10⁻¹⁵ Ω m². Those sizes and methods are of the cell with 3.59 guests per nm². The clean boundary has the same cutoffs, in its own repeat.", "structure_found_by": "The clean boundary is flat, ordered and at 0 K. 4,883 trials on interatomic potentials, ranked by the learned potential PET-MAD, proposed its forms. r²SCAN relaxed the best in a periodic bicrystal, whose boundaries are about 12 Å apart, and this is the lowest that ended soundly, or the simplest that ties with it. It was then set between two perfect crystals at r²SCAN's lattice, which were held at the offset of that bicrystal's grains, and r²SCAN relaxed the 24 Å between them again, in a slab with about 7 Å or more of each. At 0.9 guests per nm², a learned potential proposed the guest's sites, r²SCAN relaxed 7 of them, and the lowest sound one was taken. Each denser cell starts from that site in a smaller repeat, with no new search, so it needn't be the lowest form at its coverage, and whether it would form wasn't calculated. Every cell was relaxed as a bicrystal with guests at one of its two boundaries, whose grains could part and slide, and then between perfect crystals as the clean one was. The guests are an ordered array, and not a random one. The dilute guest had no moment over 0.1 μB, so no cell has spin.", "tests": "On 15 ordered grain boundaries in 11 conductors, 25 Å of each crystal in the slab changed the resistance by at most 0.5%. Relaxing a region about 10 Å thicker around each of those boundaries changed its resistance by at most 2%. As a second code, SIESTA with TBtrans repeated 200 of our smaller ordered boundaries in PBEsol, on the same structures and by the same formula. Of those, 95 had a guest, and 183 were drawn at random. It gave no result on 2 more. Our DFT code's whole resistance differed from SIESTA's by a median 1.3%, and by at most 20%. In seven null tests, in which the guest was the host's own atom in a shaken supercell, the resistance came within 1.5% of the clean boundary's, and our margin for a real change is twice that. Without the refined run, what the guests add in the main method moved by a median 0.2% of the clean boundary's resistance, and by at most 3%, in 51 cells of 19 cases. A null test at copper's coherent twin was then 3.6% off, so without that run the margin is 7% at a boundary that reflects under a tenth.", "lab_check": "We found no usable measurement of what a known amount of an impurity adds to a boundary's resistance. On elemental metals' clean boundaries this method missed its lab check, as in earlier studies, since real polycrystals resisted up to several times as much.", "the_dilute_site": {"about": "In r²SCAN, PBEsol and RPBE, on r²SCAN's structures, scaled to each method's lattice, at a fixed length and at 0 K. A negative energy favours the boundary over the guest's lowest site in the bulk. In 20 tests, twice the area moved such an energy by about 0.04 eV on average (3 to 6% of the mean size), and by 0.2 eV at most. The lab check above isn't of these energies.", "sort": "in place of Cu", "distance_from_the_boundary's_plane_A": 2.31, "segregation_energy_eV": {"r²SCAN": -0.38, "PBEsol": -0.39, "RPBE": -0.27}}, "by_coverage": [{"guests_per_nm2": 0.9, "guests'_spacing_along_their_rows_and_between_those_A": [10.1, 11.0], "doubts": ["Some of these results are doubtful; see the notes after them."], "results": {"r²SCAN": {"specific_resistance_fOhm_m2": 0.536, "conductance_per_fOhm_m2": 0.7136, "perfect_crystal's_ballistic_conductance_per_fOhm_m2": 1.16, "percent_of_channels_reflected": 38.3, "program's_estimate_of_the_k_sum's_error_in_the_conductance_percent": 0.7}, "PBEsol": {"specific_resistance_fOhm_m2": 0.531, "conductance_per_fOhm_m2": 0.7165, "perfect_crystal's_ballistic_conductance_per_fOhm_m2": 1.16, "percent_of_channels_reflected": 38.1, "program's_estimate_of_the_k_sum's_error_in_the_conductance_percent": 0.7}, "LAK": {"specific_resistance_fOhm_m2": 0.547, "conductance_per_fOhm_m2": 0.7068, "perfect_crystal's_ballistic_conductance_per_fOhm_m2": 1.15, "percent_of_channels_reflected": 38.7, "program's_estimate_of_the_k_sum's_error_in_the_conductance_percent": 0.6}}, "clean_boundary's_specific_resistance_fOhm_m2": {"r²SCAN": 0.255, "PBEsol": 0.252, "LAK": 0.264}, "added_resistance_fOhm_m2": {"r²SCAN": 0.282, "PBEsol": 0.28, "LAK": 0.284}, "added_as_percent_of_the_clean": {"r²SCAN": 111, "PBEsol": 111, "LAK": 108}, "agreement": "All 3 methods with a value have it raise the resistance, by 108% to 111%.", "in_r²SCAN": {"guest's_neighbours_within_1.25_times_its_shortest_bonds_A": {"Cu": [2.56, 2.56, 2.6, 2.6, 2.61, 2.61, 2.63, 2.63, 2.63, 2.63, 2.7, 2.75, 2.75]}, "widening_over_the_clean_boundary_A": 0.02, "grains'_slide_from_the_start_A": 0.02, "largest_change_in_a_distance_under_3.5_A_from_the_start_A": 0.03, "guest's_Bader_charge_e": 0.58}, "notes_on_the_results": {"doubts": ["In r²SCAN and PBEsol and LAK this cell or the clean one lacks the second, refined self-consistent run, so their difference is less sure."]}}, {"guests_per_nm2": 3.59, "guests'_spacing_along_their_rows_and_between_those_A": [2.5, 11.0], "doubts": ["Some of these results are doubtful; see the notes after them."], "results": {"r²SCAN": {"specific_resistance_fOhm_m2": 0.72, "conductance_per_fOhm_m2": 0.6317, "perfect_crystal's_ballistic_conductance_per_fOhm_m2": 1.16, "percent_of_channels_reflected": 45.5, "program's_estimate_of_the_k_sum's_error_in_the_conductance_percent": 0.7}, "PBEsol": {"specific_resistance_fOhm_m2": 0.717, "conductance_per_fOhm_m2": 0.633, "perfect_crystal's_ballistic_conductance_per_fOhm_m2": 1.16, "percent_of_channels_reflected": 45.4, "program's_estimate_of_the_k_sum's_error_in_the_conductance_percent": 0.7}, "LAK": {"specific_resistance_fOhm_m2": 0.728, "conductance_per_fOhm_m2": 0.628, "perfect_crystal's_ballistic_conductance_per_fOhm_m2": 1.16, "percent_of_channels_reflected": 45.7, "program's_estimate_of_the_k_sum's_error_in_the_conductance_percent": 0.7}}, "clean_boundary's_specific_resistance_fOhm_m2": {"r²SCAN": 0.255, "PBEsol": 0.252, "LAK": 0.264}, "added_resistance_fOhm_m2": {"r²SCAN": 0.465, "PBEsol": 0.465, "LAK": 0.465}, "added_as_percent_of_the_clean": {"r²SCAN": 183, "PBEsol": 185, "LAK": 176}, "agreement": "All 3 methods with a value have it raise the resistance, by 176% to 185%.", "in_r²SCAN": {"guest's_neighbours_within_1.25_times_its_shortest_bonds_A": {"W": [2.53, 2.53], "Cu": [2.69, 2.69, 2.69, 2.69, 2.69, 2.69, 2.7, 2.7, 2.74, 2.74, 2.78]}, "widening_over_the_clean_boundary_A": 0.09, "grains'_slide_from_the_start_A": 0.19, "largest_change_in_a_distance_under_3.5_A_from_the_start_A": 0.26, "guest's_Bader_charge_e": 0.42}, "notes_on_the_results": {"doubts": ["In r²SCAN and PBEsol and LAK this cell or the clean one lacks the second, refined self-consistent run, so their difference is less sure."]}}], "the_boundary": {"about": "In r²SCAN, for the clean boundary in the periodic bicrystal. A bond joins atoms within 3.05 Å. An atom is disturbed if its neighbours lie, as a root mean square, over a tenth of the shortest bond from their places in either grain.", "lattice_constants_A": [3.576, 3.576, 3.576], "energy_J_m2": 0.893, "excess_volume_A3_per_A2": 0.22, "repeat's_area_A2": 27.9, "the_boundary's_plane_is": "a glide plane", "disturbed_atoms_per_nm2": 43.1, "net_bonds_missing_per_nm2": 21.5, "shortest_distances_A": {"bicrystal": {"Cu–Cu": 2.39}, "bulk": {"Cu–Cu": 2.53}}}, "structure_at_3.59_guests_per_nm2": {"guest's_place_among_the_atoms_between_counted_from_0": 23, "repeat_in_the_plane_A": [[2.5284, 0.0, 0.0], [0.0, 11.0209, 0.0]], "lower_crystal": {"fills_the_heights_below_A": -0.318, "vectors_A": [[-2.5284, 0.0, 0.0], [-1.2642, -5.5105, 0.0], [1.2642, 2.0302, 0.8203]], "atoms_A": [["Cu", 0.0, 2.733, 5.835]]}, "atoms_between_A": [["Cu", 1.264, 10.567, 0.089], ["Cu", 0.0, 5.053, 0.088], ["Cu", 0.0, 1.567, 0.914], ["Cu", 1.264, 7.09, 0.905], ["Cu", 1.264, 3.594, 1.728], ["Cu", 0.0, 9.126, 1.727], ["Cu", 0.0, 5.641, 2.533], ["Cu", 1.264, 0.123, 2.563], ["Cu", 1.264, 7.689, 3.357], ["Cu", 0.0, 2.134, 3.385], ["Cu", 0.0, 9.717, 4.211], ["Cu", 1.264, 4.176, 4.166], ["Cu", 1.264, 0.685, 5.068], ["Cu", 0.0, 6.235, 4.963], ["Cu", 1.264, 8.288, 5.821], ["Cu", 0.0, 2.706, 5.833], ["Cu", 1.264, 4.755, 6.565], ["Cu", 0.0, 10.278, 6.761], ["Cu", 0.0, 6.817, 7.376], ["Cu", 1.264, 1.281, 7.57], ["Cu", 0.0, 3.335, 8.247], ["Cu", 1.264, 8.789, 8.359], ["Cu", 1.264, 5.362, 8.936], ["W", 0.0, 10.883, 9.472], ["Cu", 0.0, 7.216, 9.876], ["Cu", 1.264, 2.165, 10.067], ["Cu", 0.0, 4.221, 10.658], ["Cu", 1.264, 9.002, 10.938], ["Cu", 1.264, 6.136, 11.723], ["Cu", 1.264, 0.519, 11.815], ["Cu", 1.264, 3.873, 12.704], ["Cu", 0.0, 9.712, 12.879], ["Cu", 1.264, 7.696, 13.509], ["Cu", 0.0, 1.941, 13.507], ["Cu", 0.0, 5.57, 14.117], ["Cu", 1.264, 0.06, 14.458], ["Cu", 1.264, 3.515, 15.115], ["Cu", 0.0, 9.031, 15.239], ["Cu", 1.264, 6.95, 15.902], ["Cu", 0.0, 1.52, 16.032], ["Cu", 0.0, 4.959, 16.727], ["Cu", 1.264, 10.488, 16.862], ["Cu", 0.0, 8.411, 17.616], ["Cu", 1.264, 2.965, 17.622], ["Cu", 1.264, 6.39, 18.396], ["Cu", 0.0, 0.926, 18.469], ["Cu", 0.0, 4.393, 19.246], ["Cu", 1.264, 9.884, 19.267], ["Cu", 1.264, 2.368, 20.086], ["Cu", 0.0, 7.844, 20.062], ["Cu", 0.0, 0.32, 20.904], ["Cu", 1.264, 5.829, 20.887], ["Cu", 1.264, 9.301, 21.715], ["Cu", 0.0, 3.806, 21.72], ["Cu", 0.0, 7.274, 22.531], ["Cu", 1.264, 1.769, 22.538], ["Cu", 1.264, 5.249, 23.356], ["Cu", 0.0, 10.756, 23.356]], "upper_crystal": {"fills_the_heights_above_A": 23.762, "vectors_A": [[2.5284, 0.0, 0.0], [1.2642, 5.5105, 0.0], [-1.2642, -2.0302, 0.8203]], "atoms_A": [["Cu", 0.0, 8.437, 17.61]]}}, "run_times": ["r²SCAN relaxation between two leads, in our DFT code (94 atoms): 16 s on one H200.", "r²SCAN relaxation of a bicrystal and its third vector, in our DFT code (224 atoms): 21 s on one H100.", "r²SCAN relaxation of a bicrystal and its third vector, in our DFT code (224 atoms): 126 s on 32 vCPUs (AMD EPYC 9755).", "r²SCAN relaxation between two leads, in our DFT code, in which at least one calculation stopped for want of memory: 569 s on 32 vCPUs (Intel Xeon).", "r²SCAN relaxation between two leads, in our DFT code (376 atoms): 54 s on one H100.", "r²SCAN transmission in our DFT code (520 atoms): 653 s on one H100.", "PBEsol transmission in our DFT code (520 atoms): 480 s on one H100.", "LAK transmission in our DFT code (520 atoms): 1,346 s on one H100.", "r²SCAN transmission in our DFT code, 2 runs (130 atoms): 806 to 1,368 s each on 32 vCPUs (AMD EPYC, Intel Xeon).", "PBEsol transmission in our DFT code, 2 runs (130 atoms): 418 to 896 s each on 32 vCPUs (AMD EPYC).", "LAK transmission in our DFT code, 2 runs (130 atoms): 1,317 to 1,456 s each on 32 vCPUs (AMD EPYC, Intel Xeon).", "r²SCAN relaxation of a bicrystal and its third vector, in our DFT code, 2 runs (56 atoms): 52 to 106 s each on 16 vCPUs (AMD EPYC 9755, Intel Xeon 6975P-C).", "r²SCAN relaxation between two leads, in our DFT code (94 atoms): 117 s on 32 vCPUs (AMD EPYC)."]}